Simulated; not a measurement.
{"step": "MoO2I2* → MoO2I* + I*", "covered_by": "O*, 12 in the cell, or 10.8 a nm²", "face": "Mo(321)", "about": "Part of a network of reactions for the thermal atomic layer deposition of Mo on itself. The slab was cut from the crystal at rev-vdW-DF2's lattice (a = 3.149 Å), and is 8.2 Å thick, with its lowest 45% of atoms held. It has narrow (110) terraces, between close-packed steps. In rev-vdW-DF2's tests of this slab with Cl, CO and an adatom, a finer k-mesh than the energies' moved an energy of adsorption by up to 0.02 eV (0.9%), a wider cell (where the site was the same) by 0.010 eV (0.5%), and more held layers by 0.007 eV (0.4%), where the percentages are of those energies' mean size.", "method": "Plane-wave PAW DFT in our DFT code. rev-vdW-DF2 made the structures and vibrations, from starts that learned potentials proposed, and r²SCAN+rVV10, optB88-vdW and RPBE are single points on those structures. optB88-vdW is close kin to rev-vdW-DF2, so their agreement shows little. RPBE has no dispersion, so it binds large fragments too weakly, to the slab and to each other. A star marks what is adsorbed. Energies are electronic, with no zero-point energy unless they say so. PET-MAD ran with D3 dispersion. The slab is Mo66, with its lowest 30 atoms held, in a cell of 1.11 nm² by 25 Å, with a dipole correction. Its k-mesh is 2×2 shifted for structures and 3×3 for energies, which are extrapolated from a Gaussian smearing of 0.2 eV. Each energy had a search for lower electronic states. rev-vdW-DF2's also tested for a magnet, and the other methods have spin only where it found one. In a bond or a structure the slab's atoms are marked (s) and the layer's (l), and z is from the slab's highest atom under the layer alone. Atoms count as bonded within 1.22 times the sum of their covalent radii plus 0.1 Å, and hollows of different stacking aren't told apart. Wavenumbers are with the slab held still, so by the reduced mass the stretch of a bond to one of its atoms is too low, by up to about half where that atom is much the lighter. The layer is held still too, so the stretch of a heavy atom's bond to one of its light atoms can be several times too low. The layer's copies are spectators, and whatever the equation names is added to them. Every structure has that same count, which stay whole on the slab but are arranged anew, and its energy is taken against the layer alone, as its own search arranged it, which needn't be the lowest way. What is added can squeeze the spectators into the rest of a small cell, which can cost more than on a wide face at this coverage. Only a metal atom that is added, bare or in a complex, may bond to spectators, and not if one of its ligands is their like. Any other bond to one counts as another species, and so as another step. Whether such a layer would form, or last at a process's temperature, isn't tested here. Each reactant and product is at its lowest found, in a cell of its own with the whole layer. But MoO2I2* was sought by landing the free molecule, so a lower form may lie behind a barrier. A path may pass through such a form, and the values still count from the given one.", "the_layer_alone_in_rev-vdW-DF2": {"copies_by_their_bonds": {"O to 3 Mo": 12}}, "search": "The learned potential PET-MAD began 18 scans and 40 guesses with the bonds half made, tried tops in 64 further arrangements of the spectators, and refined the lowest. DFT tried 1 of its lowest paths, and a lower one may exist. Moves between sites, of the spectators too, are taken to be faster than the step.", "known_errors": ["Against 15 barriers of small molecules on Ru, Rh, Ir and NiAl, derived from measurements (three are those of functionals that match molecular beams, one of them RPBE), the mean absolute error was 0.41 eV (46% of the mean size) in rev-vdW-DF2, 0.50 (55%) in r²SCAN+rVV10, 0.35 (39%) in optB88-vdW and 0.16 (18%) in RPBE. On average rev-vdW-DF2 put the 7 from the gas 0.56 eV (77%) too low, the 5 splittings on the surface 0.29 eV (31%) too low and the 3 recombinations 0.28 eV (22%) too high. In rev-vdW-DF2, 29 differences between them of over 0.2 eV (0.87 on average) were 58% off, and 86% had the right sign. So rev-vdW-DF2 missed our pass mark (0.2 eV and 25%, with differences under 50% off and 85% right in sign). RPBE met it. Trends between faces are barely tested. No measured case had a halogen, a precursor or a large ligand, or was on Mo or a silicide.", "In all 26 whole reactions that were checked against tabulated enthalpies (of metal halides, carbonyls and RuO₄), all four methods put the way from the gaseous precursor to the film too far uphill, by a mean 1.6 to 1.9 eV a molecule (47% to 57% of the mean size). Their spread doesn't show this error, and how it's shared among the steps is unknown.", "That check is of clean faces. Among spectators only two values were checked, water's binding among O on Ru and CO's barrier to burning among O on Rh (with 0.44 of a layer, against the measured 0.5), and the mean absolute error was 0.18 eV (20% of the mean size) in rev-vdW-DF2, 0.33 (37%) in r²SCAN+rVV10, 0.18 (21%) in optB88-vdW and 0.27 (30%) in RPBE. These are too few for a pass.", "A lower arrangement may exist. A fragment that is no step's reactant has seldom had such a start.", "Of 161 random states and tops on covered faces, a search twice as long from another seed found one lower by over 0.1 eV for 29 (18%), by 1.12 eV at most, and only a higher one for 25. It found one for 1 of the 2 that had none.", "In 14 random cases with no spin in the narrower cells, VASP's r²SCAN+rVV10 gave the saddles' heights over their two ends within 0.008 eV of this program's on average (1.0% of their mean size), and 0.04 eV at worst."], "outcome": "The top is a saddle that was converged on DFT's forces, with a negative curvature along its mode. DFT relaxations from its two sides gave the structures before and after it. Those could stop at 0.05 eV/Å, so either may be a shelf and no true minimum.", "top_above_the_reactants_eV": {"covered": {"rev-vdW-DF2": 0.44, "r²SCAN+rVV10": 0.49, "optB88-vdW": 0.38, "RPBE": 0.3, "range": "0.19 eV, 47% of their mean size (0.11 eV without RPBE)"}, "clean": {"rev-vdW-DF2": 0.19, "r²SCAN+rVV10": 0.18, "optB88-vdW": 0.2, "RPBE": 0.15}}, "top_above_the_free_molecule_eV": {"covered": {"rev-vdW-DF2": -3.1, "r²SCAN+rVV10": -3.58, "optB88-vdW": -3.11, "RPBE": -0.76, "range": "2.82 eV, 107% of their mean size (0.48 eV without RPBE)", "signs": "agree"}, "clean": {"rev-vdW-DF2": -6.87, "r²SCAN+rVV10": -7.64, "optB88-vdW": -6.7, "RPBE": -4.66}}, "rise_of_the_top_from_the_clean_face_eV": {"rev-vdW-DF2": 3.77, "r²SCAN+rVV10": 4.06, "optB88-vdW": 3.59, "RPBE": 3.9, "range": "0.47 eV, 12% of their mean size (0.47 eV without RPBE)", "signs": "agree"}, "entrance": "PET-MAD pressed the molecule through the layer onto the slab and lifted it off in several ways, and DFT relaxed only the highest point of the lowest one or two, with the height of its centre held and springs that keep its bonds from stretching far, which can raise it. A point whose layer then moved by over 0.8 Å is passed over, so the easiest way in may be lower. It lay 3.1 Å from the slab, and at -0.48 eV against the free molecule in rev-vdW-DF2. So no clear barrier over the gas was seen, but the potential may hide one further in.", "rates": {"about": "By transition-state theory, at kT/h over the highest in free energy of the top and the two sides, with no tunnelling, diffusion or count of equivalent paths. Where two fragments meet, a constant is per site, and is to be multiplied by both coverages. The adsorbate's atoms vibrate harmonically on a rigid slab, with imaginary modes and those under 50 cm⁻¹ raised to that, which understates the entropy of what is loosely bound. They leave out the layer's own vibrations and the entropy of its arrangements. The products apart have no energy here, so no rise to them is counted.", "°C": [200, 300, 400], "forward": {"rev-vdW-DF2_zero_point_change_to_the_top_eV": -0.01, "rev-vdW-DF2_prefactor_over_the_top_at_300_°C_per_s": "3.5e+12", "log10_rate_constant_per_s": {"rev-vdW-DF2": [8.0, 8.8, 9.4], "r²SCAN+rVV10": [7.5, 8.4, 9.0], "optB88-vdW": [8.6, 9.3, 9.8], "RPBE": [9.5, 10.0, 10.4], "range": [2.0, 1.6, 1.4], "range_without_RPBE": [1.1, 0.9, 0.8]}}, "from_the_gas": {"about": "Of an ideal gas that is trapped at every collision, and then either leaves or takes this step, on 15 sites a nm². It assumes a free way to where the path begins, which may be a ready hole in the layer, so the real chance may be orders of magnitude lower.", "collisions_per_site_and_s_at_10_Pa": [4100.0, 3800.0, 3500.0], "log10_chance_per_collision_if_the_way_in_is_free": {"rev-vdW-DF2": [0.0, 0.0, 0.0], "r²SCAN+rVV10": [0.0, 0.0, 0.0], "optB88-vdW": [0.0, 0.0, 0.0], "RPBE": [-0.1, -0.6, -1.4], "range": [0.1, 0.6, 1.4], "range_without_RPBE": [0.0, 0.0, 0.0]}}}, "in_rev-vdW-DF2": {"apart": {"MoO2I2*": "Mo to 5 Mo; I to 2 Mo; I to 3 Mo; O to 4 Mo; O to 2 Mo"}, "along_the_path": {"before": {"eV_against_the_top_on_the_structures_mesh": -0.44, "parting_Mo1–I2_Å": 2.96, "bonded": "Mo to 5 Mo; I to 2 Mo; I to 3 Mo; O to 4 Mo; O to 2 Mo"}, "top": {"eV_against_the_top_on_the_structures_mesh": 0.0, "parting_Mo1–I2_Å": 4.04, "bonded": "Mo to 5 Mo; I to 1 Mo; I to 3 Mo; O to 4 Mo; O to 2 Mo"}, "after": {"eV_against_the_top_on_the_structures_mesh": -0.27, "parting_Mo1–I2_Å": 4.84, "bonded": "Mo to 5 Mo; I to 2 Mo (×2); O to 4 Mo; O to 2 Mo"}}, "at_the_top": {"bonds_to_the_slab_Å": {"Mo1–Mo(s)": [2.51, 2.54, 2.86, 3.08, 3.13], "I2–Mo(s)": [2.69], "I3–Mo(s)": [2.91, 3.05, 3.34], "O4–Mo(s)": [2.12, 2.17, 2.17, 2.54], "O5–Mo(s)": [2.05, 2.07]}, "own_bonds_Å": {"Mo1–I3": 2.69, "Mo1–O4": 2.15, "Mo1–O5": 1.98}, "bader_charge_e": -1.69, "bader_charges_e": {"Mo1": 0.89, "I2": -0.27, "I3": -0.21, "O4": -1.1, "O5": -0.98}, "work_function_eV": {"the_layer_alone": 5.36, "with_it": 5.68}, "wavenumbers_cm-1": "34i 50 71 80 103 131 149 156 227 264 361 400 420 445 561", "to_the_nearest_spectators_Å": ["O4–O(l) 2.78", "O4–O(l) 2.85", "O5–O(l) 2.86"], "structure_Å": "Mo1 0.00 0.00 0.72; I2 -3.40 1.07 2.64; I3 0.25 2.46 1.78; O4 1.47 -1.37 -0.03; O5 -0.67 -1.71 1.47; Mo(s) -1.55 1.13 -1.68; Mo(s) 0.40 -0.63 -1.71; Mo(s) 1.45 1.93 -0.81; Mo(s) -2.02 -1.30 -0.03; Mo(s) 0.12 -3.07 0.11; Mo(s) -3.77 0.67 0.01; Mo(s) -0.64 3.66 -0.87; Mo(s) 2.30 4.58 0.20; Mo(s) 2.33 -2.51 -1.66; Mo(s) 3.42 0.02 -0.88; O(l) 1.31 -3.75 1.40; O(l) 3.58 -3.27 -0.21; O(l) -1.34 -4.35 0.58"}}, "doubts": ["Some of these results are doubtful; see the notes after them."], "notes_on_the_results": {"doubts": ["On PET-MAD 9 of 56 starts of MoO2I2* broke up, so it may split where it reaches the slab, as most of those starts put it in a ready hole in the layer. Its state is only the lowest that stayed whole.", "On PET-MAD 84 of 112 starts of MoO2I2* on the clean face broke up, so it may split as it lands. Its state is only the lowest that stayed whole."]}, "run_times": ["a search for a fragment's layers with the learned potential PET-MAD (92 atoms): 1,956 s on 16 vCPUs (AMD EPYC).", "anneals by molecular dynamics, and relaxations with a learned potential, and not DFT (78 atoms): 146 s on one shared H100.", "relaxations with a learned potential, and not DFT (78 atoms): 1 s on one shared H100.", "rev-vdW-DF2 relaxation of a slab in our DFT code, 5 runs (78 atoms): 87 to 190 s each on 16 vCPUs (AMD EPYC).", "rev-vdW-DF2 single point on a slab in our DFT code, with a search for lower electronic states, 3 runs (78 to 83 atoms): 26 to 427 s each on 16 vCPUs (AMD EPYC, Intel Xeon).", "a search for a fragment's poses with the learned potential PET-MAD (71 atoms): 1,011 s on 16 vCPUs (AMD EPYC).", "a search for a step's saddles with the learned potential PET-MAD, 2 runs (71 to 83 atoms): 513 to 1,028 s each on 16 vCPUs (AMD EPYC).", "a search for a fragment's poses among spectators with the learned potential PET-MAD (83 atoms): 458 s on 16 vCPUs (AMD EPYC).", "rev-vdW-DF2 search for a saddle and its ends in our DFT code, with the learned potential PET-MAD choosing the steps (83 atoms): 725 s on 16 vCPUs (Intel Xeon).", "r²SCAN+rVV10 single point on a slab in our DFT code, with a search for lower electronic states, 2 runs (78 to 83 atoms): 215 to 300 s each on 16 vCPUs (AMD EPYC).", "optB88-vdW single point on a slab in our DFT code, with a search for lower electronic states, 2 runs (78 to 83 atoms): 49 to 74 s each on 16 vCPUs (AMD EPYC).", "RPBE single point on a slab in our DFT code, with a search for lower electronic states, 2 runs (78 to 83 atoms): 49 to 58 s each on 16 vCPUs (AMD EPYC).", "rev-vdW-DF2 force constants of an adsorbate by finite differences in our DFT code (83 atoms): 520 s on 16 vCPUs (AMD EPYC)."]}